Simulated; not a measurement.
{"formula": "MgMnV5O12", "space_group": "P1", "property": "relaxed structure and formation energy", "method": {"name": "r²SCAN+U (U = 1.7 eV on Mn and 1 eV on V)", "program": "dft", "known_error": "On oxides and halides with a U in our tests, it missed measured formation enthalpies by 0.03 eV per atom and volumes by 1% on average. Its competing phases and elements may have used any of our builds. Put on one zero, their energies agreed within 0.13 meV per atom in nine of ten, but about one magnetic run in fifty ended in another state."}, "notes": ["DFT took every step of the relaxation. No distortion of lower symmetry was looked for, except any that an order of spins or orbitals brings, so the crystal may be unstable against one.", "The hull is built from a list of measured and predicted phases of these elements, in the same method. Most of those were relaxed by a learned potential and then loosely by DFT, which in a few left the potential's cell as it was.", "The energies of the metals with a U, and of O₂, F₂ and Cl₂, each have a shift that is fitted to measured formation enthalpies.", "A label such as V1 counts that element's sites, in the structure's order.", "The formation energy is relative to hcp Mg, Mn's fitted energy, V's fitted energy and O₂'s fitted energy.", "In our tests on oxides, the gap in r²SCAN with a U missed measured ones by 0.5 eV on average, and was about as often too wide as too narrow.", "r²SCAN+U can choose the wrong magnetic order, or give one to a crystal that really has none."], "caution": "Some of these results are doubtful; see the notes after them.", "structure": {"cell": {"a": 5.445, "b": 6.962, "c": 6.969, "alpha": 75.35, "beta": 71.5, "gamma": 71.47}, "sites": [["Mg", "1a", -0.0058, 0.0055, -0.0047], ["Mn", "1a", 0.9957, 0.6193, 0.381], ["V", "1a", 0.0057, 0.5415, 0.8983], ["V", "1a", 0.4973, 0.8084, 0.1947], ["V", "1a", 0.4878, 0.3426, 0.1075], ["V", "1a", 0.5294, 0.8782, 0.6647], ["V", "1a", 0.9868, 0.1007, 0.4675], ["O", "1a", 0.0665, 0.3226, 0.3292], ["O", "1a", 0.0917, 0.9318, 0.2925], ["O", "1a", 0.1359, 0.0214, 0.6691], ["O", "1a", 0.3526, 0.458, 0.8812], ["O", "1a", 0.4098, 0.8645, 0.9328], ["O", "1a", 0.4191, 0.5409, 0.2496], ["O", "1a", 0.5643, 0.7535, 0.463], ["O", "1a", 0.5705, 0.0731, 0.143], ["O", "1a", 0.6491, 0.121, 0.5611], ["O", "1a", 0.8591, 0.326, 0.9735], ["O", "1a", 0.8981, 0.6897, 0.6759], ["O", "1a", 0.9002, 0.7203, 0.0768]], "relaxed_in": "r²SCAN+U (U = 1.7 eV on Mn and 1 eV on V)", "before_relaxation": {"source": "a calculated one from the Materials Project", "space_group": "P1", "cell": {"a": 5.594, "b": 7.029, "c": 7.124, "alpha": 77.4, "beta": 72.37, "gamma": 71.35}, "sites": [["Mg", "1a", 0, 0, 0], ["Mn", "1a", 0.9966, 0.6271, 0.3754], ["V", "1a", 0.0129, 0.5432, 0.8904], ["V", "1a", 0.4972, 0.8141, 0.1932], ["V", "1a", 0.5124, 0.3475, 0.0918], ["V", "1a", 0.528, 0.8763, 0.6704], ["V", "1a", 0.9798, 0.0988, 0.4832], ["O", "1a", 0.0313, 0.3262, 0.3648], ["O", "1a", 0.0917, 0.9354, 0.2954], ["O", "1a", 0.1396, 0.0146, 0.6776], ["O", "1a", 0.356, 0.4551, 0.88], ["O", "1a", 0.4053, 0.8645, 0.936], ["O", "1a", 0.4128, 0.5458, 0.2445], ["O", "1a", 0.5702, 0.7618, 0.4569], ["O", "1a", 0.5771, 0.0792, 0.1384], ["O", "1a", 0.6469, 0.1147, 0.5809], ["O", "1a", 0.8728, 0.3235, 0.9691], ["O", "1a", 0.8949, 0.6869, 0.6769], ["O", "1a", 0.9004, 0.7201, 0.0768]]}}, "values": {"formation_energy_eV_per_atom": -2.44, "energy_above_hull_meV_per_atom": 76, "band_gap_eV": 0.44, "gap_is_direct": false, "least_direct_gap_eV": 0.5, "density_g_per_cm3": 3.73, "volume_Å3_per_atom": 12.32, "magnetic_order": "ferromagnetic", "kind_of_order_is_decided_in_this_method": true, "net_moment_μB_per_formula_unit": 10.0, "dimensions_of_bonding": 3, "is_polar": true, "nearest_neighbours_Å": {"V–O": 1.71, "Mn–O": 2.08, "Mg–O": 2.1}, "neighbours": {"Mg": "6 O at 2.10 to 2.20 Å", "Mn": "6 O at 2.08 to 2.29 Å", "V1": "4 O at 1.76 to 1.82 Å [VO₄ tetrahedron, angles 100 to 118°]", "V2": "6 O at 1.93 to 2.05 Å [VO₆ octahedron, angles 82 to 99°]", "V3": "5 O (4 at 1.76 to 1.92 and 1 at 2.35 Å)", "V4": "5 O at 1.76 to 2.05 Å", "V5": "4 O at 1.71 to 1.75 Å [VO₄ tetrahedron, angles 104 to 116°]", "O1": "2 V at 1.71 and 2.35 Å and 1 Mn at 2.08 Å", "O2": "2 V at 1.75 and 2.05 Å, 1 Mg at 2.20 Å and 1 Mn at 2.29 Å", "O3": "2 V at 1.73 and 2.05 Å and 1 Mg at 2.14 Å", "O4 and O9": "2 V at 1.72 to 1.89 Å (119 to 123° apart)", "O5 and O8": "2 V at 1.76 to 1.95 Å and 1 Mg at 2.11 to 2.16 Å", "O6 and O7": "2 V at 1.76 to 1.96 Å and 1 Mn at 2.14 to 2.18 Å", "O10": "2 V at 1.81 and 1.92 Å and 1 Mg at 2.10 Å", "O11": "2 V at 1.79 and 2.03 Å and 1 Mn at 2.10 Å", "O12": "2 V at 1.82 and 2.03 Å, 1 Mg at 2.10 Å and 1 Mn at 2.23 Å"}, "shortest_distances_of_other_pairs_Å": {"Mg–V": 3.03, "Mn–V": 3.05, "V–V": 3.11, "Mg–Mn": 3.29}, "lowest_mixture_of_other_formulas": [{"formula": "V5O9", "space_group": "P-1", "share_of_atoms": 0.307, "formation_energy_eV_per_atom": -2.498}, {"formula": "Mn2V2O7", "space_group": "C2/m", "share_of_atoms": 0.289, "formation_energy_eV_per_atom": -2.33}, {"formula": "Mg3V2O8", "space_group": "Cmce", "share_of_atoms": 0.228, "formation_energy_eV_per_atom": -2.774, "structure_is_from": "the Materials Project"}, {"formula": "V3O5", "space_group": "P-1", "share_of_atoms": 0.175, "formation_energy_eV_per_atom": -2.519, "structure_is_from": "the Materials Project"}], "energy_above_that_mixture_meV_per_atom": 76}, "notes_on_the_results": {"notes": ["Through its 6 O, Mg shares edges with 1 Mn and 4 V, and corners with 4 V. Through its 6 O, Mn shares edges with 1 Mg and 4 V, and corners with 4 V. Through their 4 O, V1 and V5 each share corners with 2 Mg, 2 Mn and 4 V (V–O–V 114 to 129°). Through its 6 O, V2 shares edges with 2 Mg and 2 Mn, and corners with 6 V (V–O–V 114 to 155°). Through their 5 O, V3 and V4 each share edges with 1 Mg and 1 Mn, and corners with 5 V (V–O–V 119 to 155°).", "Another structure of this formula, one from the Materials Project in space group C2, lies 31 meV per atom above the crystal.", "Occupations of the d shells' natural orbitals, out of 1 for each spin, with U = 1.7 eV on Mn and 1 eV on V: Mn, majority 1.00, 0.99 × 2, 0.98, 0.95 and minority 0.10, 0.08, 0.04, 0.03 × 2; V1, majority 0.94, 0.36, 0.31, 0.29, 0.26 and minority 0.28, 0.24, 0.23, 0.19, 0.13; V2, majority 0.92, 0.91, 0.29, 0.23, 0.18 and minority 0.24, 0.21, 0.12, 0.08, 0.07; V3, majority 0.95, 0.37, 0.33, 0.28, 0.27 and minority 0.29, 0.24, 0.22, 0.15, 0.11. Other sites are left out.", "The electrons with a U may settle in several states, and this is the lowest that a search found in this cell.", "The band gap is indirect, from the zone-boundary point k = (0.5, 0, 0.5) to a point near k = (0.11, 0.24, −0.26). Both edges of the gap belong to the majority spin. The least direct gap within one spin lies at a point near k = (0.48, −0.22, 0.27). Here k is in the reciprocal axes of the conventional cell."]}, "run_times": {"relaxation_and_ground_state": ["The learned potential PET-OMat, first guess at the structure, which DFT may not use (19 atoms): 12 s on 4 vCPUs (AMD EPYC).", "r²SCAN+U single point, 60 runs (spin-polarised): from 14 s (19 atoms, 36 k-points) to 4.2 min (76 atoms, 48 k-points) on 16 vCPUs (AMD EPYC), summing to 48 min.", "r²SCAN+U single point, 4 runs (19 atoms, 24 k-points, spin-polarised, light settings): 17 to 25 s each on 4 vCPUs (AMD EPYC), summing to 86 s.", "r²SCAN+U search for the lowest filling of the orbitals, 4 runs (19 atoms, 12 k-points, spin-polarised, light settings): 25 to 94 s each on 4 vCPUs (AMD EPYC), summing to 4.0 min.", "r²SCAN+U relaxation, 8 runs (spin-polarised): from 46 s (19 atoms, 36 k-points, 13 steps) to 6.1 min (76 atoms, 24 k-points, 11 steps) on 16 vCPUs (AMD EPYC), summing to 20 min.", "r²SCAN+U single point with band energies, 3 runs (19 atoms, 192 k-points, spin-polarised): from 42 s (bands at 15 k-points) to 79 s (bands at 300 k-points) on 16 vCPUs (AMD EPYC), summing to 3.2 min.", "Together these used 19 vCPU-hours."]}}